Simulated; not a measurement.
{"formula": "TiAu4", "space_group": "I4/m", "property": "vacancy", "of": {"defect": "Au vacancy", "charge": 0}, "method": {"name": "r²SCAN supercell, relaxed in a fixed cell", "program": "dft", "known_error": "In 25 pure metals the vacancy's energy was 0.3 eV from the measured one on average and up to 1.1 eV off; no alloy or metallic compound was checked, and of magnetic compounds only two oxides, whose O vacancies were 0.3 and 0.9 eV too high."}, "notes": ["It is in an antiferromagnetic supercell of 60 atoms that repeats every 10.0 Å.", "In the compound the chemical potential of Au is at most its element's, and wherever it is lower, the vacancy costs less by as much.", "The values leave out spin–orbit coupling."], "caution": "The crystal's structure or ground state is in some doubt; see the notes after the results.", "structure": {"cell": {"a": 6.51, "c": 4.008}, "sites": [["Ti", "2a", 0, 0, 0], ["Au", "8h", 0.206, 0.3947, 0]], "relaxed_in": "r²SCAN", "starting_structure": "a calculated one from the Materials Project"}, "values": {"formation_energy_with_its_atom_put_in_its_element_eV": 0.73, "the_same_with_no_atom_moved_eV": 0.98, "element_as": "fcc Au (space group Fm-3m)", "change_of_net_moment_muB": 0.2}, "ground_state": {"method": "r²SCAN", "program": "dft", "energy_above_hull_meV_per_atom": 0, "magnetic_order": "antiferromagnetic"}, "notes_on_the_results": {"notes": ["Relaxing moves the nearest atoms: 9 Au by 0.03 to 0.14 Å inwards; 3 Ti by 0.02 Å inwards on average.", "A learned potential (PET-OMat) gave DFT its first guess, and found no other low minimum by pushing the atoms around this vacancy.", "The remaining notes are on the crystal's structure and ground state.", "Learned potentials relaxed some other structures of this formula and put them higher, and DFT didn't calculate them, so one may still be lower.", "Only some starts reach its moments, and DFT often gives such a metal moments that the real one lacks, so this one's may not be real."]}, "run_times": {"this_property": ["The learned potential PET-OMat, relaxations of a supercell with a vacancy (59 atoms, 1 defect position): 29 s on 16 vCPUs (AMD EPYC).", "r²SCAN relaxation in a fixed cell, 2 runs (16 k-points, spin-polarised): 3.6 min (59 atoms, 4 steps) and 3.8 min (60 atoms, 3 steps) on 16 vCPUs (AMD EPYC).", "r²SCAN single point, 2 runs (spin-polarised): 40 s (10 atoms, 864 k-points) and 2.8 min (59 atoms, 16 k-points) on 16 vCPUs (AMD EPYC).", "r²SCAN single point (10 atoms, 96 k-points, spin-polarised): 24 s on 4 vCPUs (AMD EPYC).", "r²SCAN single point (59 atoms, 144 k-points, spin-polarised): 10 min on 32 vCPUs (AMD EPYC).", "Together these used 8.4 vCPU-hours.", "Its runs, timed or not, include those on the perfect crystal, but not any shared ones behind its element's energy."]}}